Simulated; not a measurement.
{"formula": "ZrRu4Al3", "space_group": "P4/mmm", "property": "Bader charges", "method": {"name": "r²SCAN, with Bader's analysis of the density", "program": "our DFT code", "known_error": "In our tests on over 100 crystals, our DFT code's and VASP's mean charges of an element differed by 0.01 e in the median, and by about 0.3 e at most, in perchlorates, where our DFT code's match a calculation with all the electrons."}, "notes": ["Sites are numbered by element in the order of the structure's list, and are given only where an element's atoms differ by 0.05 e or more.", "A Bader charge is not an oxidation state: in a salt it's usually smaller, and in an alloy it also counts how the atoms share the space.", "Our own script averages the atoms' charges, and gives any maximum of the density on a bond between two like atoms of a non-metal or metalloid to those atoms.", "Electrons between the atoms, as in an electride, count as an atom's unless the density has a maximum there."], "structure": {"cell": {"a": 4.322, "c": 6.128}, "sites": [["Zr", "1a", 0, 0, 0], ["Ru", "4i", 0, 0.5, 0.263], ["Al", "1b", 0, 0, 0.5], ["Al", "1c", 0.5, 0.5, 0], ["Al", "1d", 0.5, 0.5, 0.5]], "relaxed_in": "r²SCAN", "starting_structure": "a calculated one from the Alexandria database"}, "values": {"mean_charges_e": {"Zr": 1.59, "Ru": -1.8, "Al": 1.87}, "charges_of_unlike_sites_e": {"Al1": 1.95, "Al2": 1.71, "Al3": 1.95}, "mean_basin_volumes_Å3": {"Zr": 11.7, "Ru": 21.2, "Al": 5.9}}, "ground_state": {"method": "r²SCAN", "program": "our DFT code", "energy_above_hull_meV_per_atom": 0, "magnetic_order": "none"}, "run_times": {"this_property": ["Our DFT code, r²SCAN single point with Bader charges (8 atoms, 768 k-points): 27 s on 4 vCPUs (AMD EPYC)."]}}